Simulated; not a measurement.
{"formula": "YZrCu2Ga2", "space_group": "P-6m2", "property": "magnetic ground state among collinear orders", "method": {"name": "r²SCAN", "program": "dft", "known_error": "On metals with no moment on V to Ni or in an f shell in our tests, it told rightly whether a magnet has a net moment or is an antiferromagnet in 4 of 7, gave moments to 7 of 18 that have no magnetic order, and made weak magnets' moments several times too large. Its competing phases and elements may have used any of our builds. Put on one zero, their energies agreed within 0.13 meV per atom in nine of ten, but about one magnetic run in fifty ended in another state."}, "notes": ["The moments are spins alone, and a site's is that within a sphere whose radius is about 0.4 of its atom's shortest bond.", "The polarisation is averaged over about 0.1 eV."], "caution": "Some of these results are doubtful; see the notes after them.", "values": {"magnetic_order": "ferromagnetic", "kind_of_order_is_decided_in_this_method": true, "net_moment_μB_per_formula_unit": 0.71, "magnetisation_T": 0.077, "site_moments_μB": {"Y": 0.14, "Zr": 0.16, "Cu": 0.03}, "spin_polarisation_at_fermi_level_percent": 5, "list_of_orders": [{"order": "parallel spins", "energy_meV_per_magnetic_atom": 0}, {"order": "no moments", "energy_meV_per_magnetic_atom": 19.4}]}, "structure": {"cell": {"a": 4.246, "c": 6.876}, "sites": [["Y", "1a", 0, 0, 0], ["Zr", "1b", 0, 0, 0.5], ["Cu", "2h", "1/3", "2/3", 0.2972], ["Ga", "2i", "2/3", "1/3", 0.2746]], "relaxed_in": "r²SCAN", "starting_structure": "a calculated one from the Open Quantum Materials Database"}, "ground_state": {"method": "r²SCAN", "program": "dft", "energy_above_hull_meV_per_atom": 0}, "notes_on_the_results": {"notes": ["By their coarse meshes of k-points, the list's energies can be several meV off.", "DFT often gives a metal weak moments that the real one lacks, so this one's may not be real.", "This is the lowest state found from six collinear starts. The list's distances and energies, per Y or Zr atom, are from rougher runs with fewer k-points, on the structure relaxed from parallel spins. With the full k-points, and relaxed only where that promised a gain, the best other state lies 21 meV per Y or Zr atom higher."]}}